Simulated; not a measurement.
{"formula": "Y3MoB7", "space_group": "Cmcm", "property": "plasma frequency and Fermi velocity", "method": {"name": "r²SCAN", "program": "The DFT code and BoltzTraP2 26.3.1", "known_error": "In our tests on 28 metals, its plasma frequencies missed the measured ones by 13% in the median and were mostly too high, most of all in the magnets Fe and FeSn, at 1.7 and 2.6 times the measured."}, "notes": ["BoltzTraP2 interpolated the bands from 2541 irreducible k-points. The sums over the Fermi surface are at 300 K, without spin–orbit coupling. The plasma frequency is Drude's, unscreened. All electrons are taken to have one mean free path λ, which isn't calculated. Correlations that make electrons heavier are left out."], "values": {"plasma_frequency_eV": 1.56, "rms_fermi_velocity_1e5_m_per_s": 2.69, "resistivity_times_mean_free_path_1e-16_ohm_m2": 59.4, "lowest_plasma_frequency_eV": 1.36, "highest_plasma_frequency_eV": 1.82, "resistivity_times_mean_free_path_along_best_axis_1e-16_ohm_m2": 44.9, "resistivity_times_mean_free_path_along_worst_axis_1e-16_ohm_m2": 76.0}, "structure": {"cell": {"a": 3.479, "b": 15.997, "c": 9.476}, "sites": [["Y", "4c", 0, 0.243, 0.25], ["Y", "8f", 0, 0.1064, 0.5601], ["Mo", "4c", 0, 0.0535, 0.25], ["B", "4c", 0, 0.4566, 0.25], ["B", "8f", 0, 0.2726, 0.5337], ["B", "8f", 0, 0.3657, 0.6476], ["B", "8f", 0, 0.4803, 0.5925]], "relaxed_in": "r²SCAN", "starting_structure": "a calculated one from the Alexandria database"}, "ground_state": {"method": "r²SCAN", "program": "dft", "energy_above_hull_meV_per_atom": 0, "magnetic_order": "none"}, "notes_on_the_results": {"notes": ["The plasma frequency is 1.82 eV along a, 1.47 along b and 1.36 along c, with a root mean square of 1.56. On their own k-mesh, these sums have 0.15 states per eV and atom at the Fermi level.", "The resistivity times λ is 44.9 × 10⁻¹⁶ Ω m² along a, 66.4 along b and 76.0 along c, with a harmonic mean of 59.4."]}, "run_times": {"this_property": ["r²SCAN single point with band energies, 10 runs (22 atoms, 192 k-points): from 7 s (bands at 64 k-points) to 49 s (bands at 995 k-points) on 16 vCPUs (AMD EPYC), summing to 4.6 min.", "BoltzTraP2, band interpolation and Boltzmann transport, 5 runs (22 atoms): from 3 s (5 bands, 64 irreducible k-points) to 38 s (6 bands, 2,541 irreducible k-points) on 4 vCPUs (AMD EPYC), summing to 53 s.", "Together these used 78 vCPU-minutes."]}}